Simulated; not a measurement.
{"formula": "Zr2CuIn", "space_group": "P4/mmm", "property": "electric field gradients and quadrupole couplings", "method": {"name": "r²SCAN", "program": "dft", "known_error": "In our tests on 74 crystals, 83 quadrupole couplings of various elements lay typically 10% from the measured ones, and within 25% four times in five, though small ones can be far off."}, "notes": ["The gradients are for atoms at rest. Vzz is the tensor's principal value of largest size. A coupling is the size of eQVzz/h, for the isotope's tabulated quadrupole moment Q (Stone, IAEA, INDC(NDS)-0833, 2021).", "Spin–orbit coupling is left out, which can move the gradients at and beside In. In our tests it moved some heavy elements' by next to nothing, and Bi's in Bi₂Se₃ by over half."], "caution": "Some of these results are doubtful; see the notes after them.", "structure": {"cell": {"a": 3.123, "c": 7.991}, "sites": [["Zr", "2g", 0, 0, 0.2225], ["Cu", "1c", 0.5, 0.5, 0], ["In", "1d", 0.5, 0.5, 0.5]], "relaxed_in": "r²SCAN", "starting_structure": "a calculated one from the Alexandria database"}, "values": {"sites": {"Zr": {"Vzz_1e21_V_per_m2": 1.96, "asymmetry": 0.0, "isotope": "91Zr", "quadrupole_coupling_size_MHz": 8.34, "highest_NQR_line_MHz": 2.5}, "Cu": {"Vzz_1e21_V_per_m2": -0.04}, "In": {"Vzz_1e21_V_per_m2": -11.2, "asymmetry": 0.0, "isotope": "115In", "quadrupole_coupling_size_MHz": 210, "highest_NQR_line_MHz": 34.9}}}, "ground_state": {"method": "r²SCAN", "program": "dft", "energy_above_hull_meV_per_atom": 86, "magnetic_order": "none"}, "notes_on_the_results": {"notes": ["At Cu, a coarser mesh of k-points changes the gradient by 54%.", "By Löwdin's projections, Cu's d orbitals hold 9.65 electrons, and dxy + dx²−y² − (dxz + dyz)/2 − dz² is +0.02, with z along the axis of Vzz. These counts move charge from anions to cations, so they compare only between sites with like neighbours, and to about 0.03 electron. A positive imbalance makes Vzz more positive, but uneven p orbitals, which aren't counted, often outweigh it.", "At Zr and In, a coarser mesh of k-points may change the gradient by up to a quarter, or by 0.04 × 10²¹ V/m² where it is small.", "At Cu the asymmetry comes out as 0.00, with Vzz along c, and 63Cu's coupling and highest NQR line as 0.201 and 0.101 MHz. Only Vzz is given as a value, and it shows only that the gradient is near zero, since in a metal so small a one may be mostly the k-mesh's noise."]}, "run_times": {"this_property": ["r²SCAN single point with electric field gradients (4 atoms, 12,500 k-points): 25 s on 16 vCPUs (Intel Xeon).", "r²SCAN single point with electric field gradients (4 atoms, 4,732 k-points): 47 s on 4 vCPUs (Intel Xeon).", "r²SCAN single point (4 atoms, 2,700 k-points): 42 s on 4 vCPUs (Intel Xeon).", "Together these used 13 vCPU-minutes."]}}